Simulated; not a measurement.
{"formula": "CaAu2Zn3", "space_group": "C2/m", "property": "orbital make-up of the electronic states", "method": {"name": "r²SCAN, with Löwdin's projections of the states", "program": "our DFT code", "known_error": "In our tests on 61 crystals, our DFT code and VASP agreed within 0.05 eV on a centre and 1 point on a share nine times in ten, but another choice of orbitals often changes a share by 10 to 60% of itself, and typically moves a centre by 0.1 eV, or by 0.3 for an early metal's d and 0.7 for a metal's p."}, "notes": ["Our DFT code projects the states on free atoms' orbitals, made orthogonal by Löwdin's method, and our own script averages over energy, so counts and shares are approximate.", "A shell's centre is the mean energy of the middle 80% of its filled states, over all its element's atoms, and its marks are the means around their 10% and 90% points. Its count includes its share of the bonds, so a formally empty shell has one too.", "In our tests against measurement (in arXiv:1505.05245 and arXiv:2007.11150), r²SCAN put the d states of Zn and Cd 1.6 to 3.2 eV too high.", "Energies are from the Fermi level, and states are counted down to −12 eV, or −17 for Zn 3d. A shell may have gaps between its marks, so its centre is a mean and needn't be a level. Weight in a distant band can pull a mark far out, and the centre too.", "Densities of states are of both spins, and are converged to about 5%, except beside narrow peaks and in dips. Those at the Fermi level are averaged over about 0.1 eV, so beside a steep edge they take in its tail.", "The empty d shell of Ca is projected on for the shares, and not for the counts.", "The d shell of Ca is wide enough to take in part of the neighbours' states, so its weight at the Fermi level can be too high.", "These states are calculated without spin–orbit coupling, which would split Au 5d."], "caution": "Some of these results are doubtful; see the notes after them.", "values": {"filled_shells": {"Au 5d": {"electrons_per_atom": 9.8, "centre_eV": -5.04, "lower_mark_eV": -6.6, "upper_mark_eV": -4.0}, "Zn 3d": {"electrons_per_atom": 10.0, "centre_eV": -7.66, "lower_mark_eV": -8.1, "upper_mark_eV": -6.8}}, "states_at_the_fermi_level_per_eV_per_atom": 0.29, "mean_states_per_eV_per_atom_in_ranges_from_the_fermi_level": {"−1.5 to 0 eV": 0.32, "−0.3 to 0 eV": 0.31, "0 to 0.3 eV": 0.32, "0 to 1.5 eV": 0.38}, "shares_at_the_fermi_level_percent": {"Ca 3d": 20, "Au 5d": 5, "Zn 3d": 1, "the rest": 74}, "states_at_the_fermi_level_per_eV_per_atom_of_its_element": {"Ca 3d": 0.35, "Au 5d": 0.047, "Zn 3d": 0.005}}, "structure": {"cell": {"a": 15.201, "b": 4.297, "c": 8.083, "beta": 117.54}, "sites": [["Ca", "4i", 0.147, 0, 0.0744], ["Au", "4i", 0.1911, 0, 0.6774], ["Au", "4i", 0.4807, 0, 0.8211], ["Zn", "4i", 0.0192, 0, 0.3589], ["Zn", "4i", 0.3106, 0, 0.5306], ["Zn", "4i", 0.3978, 0, 0.3131]], "relaxed_in": "r²SCAN", "starting_structure": "a calculated one from the Alexandria database"}, "ground_state": {"method": "r²SCAN", "program": "our DFT code", "energy_above_hull_meV_per_atom": 61, "magnetic_order": "none"}, "notes_on_the_results": {"notes": ["Within 1.5 eV of the Fermi level the density of states, per eV and atom and averaged over about 0.1 eV, is highest (0.43) at +1.00 eV. Within 1.5 eV of the Fermi level it is lowest (0.23) at the lower end of that range.", "The rest of the states lies in shells that aren't named, such as most elements' outer s, or in no orbital, as between the atoms. At the Fermi level it is so large that the named shells are a poor description. Most metals' empty p shells aren't projected on, so their neighbours' counts and shares take in part of that weight.", "The remaining notes are on the crystal's structure and ground state.", "Another structure of this formula, one from Alexandria in space group P6/mmm, lies 56 meV per atom below the crystal."]}, "run_times": {"this_property": ["Our DFT code, r²SCAN single point with density of states, 2 runs (12 atoms, 405 k-points, 2,304-point k-mesh for the density of states): 94 s to 2.6 min each on 16 vCPUs (Intel Xeon).", "Of these, the runs added for the analysis of the shells (methods run: r²SCAN) used 25 vCPU-minutes.", "Of these, the runs added for the analysis of the Fermi level (methods run: r²SCAN) used 42 vCPU-minutes.", "A calculation may also rest on runs that weren't added for it."]}}